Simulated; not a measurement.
{"formula": "Hf2Ti4Ge3N3", "space_group": "C2/c", "property": "plasma frequency and Fermi velocity", "method": {"name": "r²SCAN", "program": "The DFT code and BoltzTraP2 26.3.1", "known_error": "In our tests on 28 metals, its plasma frequencies missed the measured ones by 13% in the median and were mostly too high, most of all in the magnets Fe and FeSn, at 1.7 and 2.6 times the measured."}, "notes": ["BoltzTraP2 interpolated the bands from 3984 irreducible k-points. The sums over the Fermi surface are at 300 K, without spin–orbit coupling. The plasma frequency is Drude's, unscreened. All electrons are taken to have one mean free path λ, which isn't calculated. Correlations that make electrons heavier are left out."], "values": {"plasma_frequency_eV": 4.13, "rms_fermi_velocity_1e5_m_per_s": 4.25, "resistivity_times_mean_free_path_1e-16_ohm_m2": 13.3, "lowest_plasma_frequency_eV": 2.72, "highest_plasma_frequency_eV": 4.78, "resistivity_times_mean_free_path_along_best_axis_1e-16_ohm_m2": 10.4, "resistivity_times_mean_free_path_along_worst_axis_1e-16_ohm_m2": 24.7}, "structure": {"cell": {"a": 9.315, "b": 5.381, "c": 13.315, "beta": 103.47}, "sites": [["Hf", "8f", 0.05, 0.0835, 0.8999], ["Ti", "8f", 0.1123, 0.4177, 0.0865], ["Ti", "8f", 0.2207, 0.4164, 0.4133], ["Ge", "4e", 0, 0.5372, 0.25], ["Ge", "8f", 0.1883, 0.1052, 0.2499], ["N", "4c", 0.25, 0.25, 0], ["N", "8f", 0.083, 0.2488, 0.5]], "relaxed_in": "r²SCAN", "starting_structure": "a calculated one from the Open Quantum Materials Database"}, "ground_state": {"method": "r²SCAN", "program": "dft", "energy_above_hull_meV_per_atom": 75, "magnetic_order": "none"}, "notes_on_the_results": {"notes": ["The plasma frequency is 4.78 eV along a, 4.58 along b and 2.72 normal to the ab plane, with a root mean square of 4.13. On their own k-mesh, these sums have 0.49 states per eV and atom at the Fermi level.", "The resistivity times λ is 10.4 × 10⁻¹⁶ Ω m² along a, 11.4 along b and 24.7 normal to the ab plane, with a harmonic mean of 13.3."]}, "run_times": {"this_property": ["r²SCAN single point with band energies, 13 runs (24 atoms, 144 k-points): from 52 s (bands at 70 k-points) to 3.4 min (bands at 679 k-points) on 16 vCPUs (Intel Xeon), summing to 32 min.", "BoltzTraP2, band interpolation and Boltzmann transport, 4 runs (24 atoms, 12 bands): from 3 s (70 irreducible k-points) to 7 s (1,357 irreducible k-points) on 4 vCPUs (AMD EPYC), summing to 18 s.", "BoltzTraP2, band interpolation and Boltzmann transport (24 atoms, 12 bands, 3,984 irreducible k-points): 50 s on 32 vCPUs (AMD EPYC).", "Together these used 9.0 vCPU-hours."]}}